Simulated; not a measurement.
{"formula": "SrGeIrO6", "space_group": "P-31c", "property": "lattice thermal conductivity", "of": {"temperature_K": 300}, "method": {"name": "the phonons' Boltzmann equation with three-phonon, four-phonon and isotope scattering but none by spins, and wave-like tunnelling between branches, on forces from r²SCAN", "program": "The DFT code, phono3py 4.13 and FourPhonon 1.3, with our own scripts for the force constants", "known_error": "In our test of r²SCAN near 300 K on 44 crystals that are bonded in three dimensions, it lay typically 13% above single crystals' measured values and 50% above polycrystals', and one in ten was off by a factor of 2. None of those was a metal or a magnet, or held hydrogen."}, "notes": ["The crystal is taken as perfectly ordered, and any mixing of its elements on one kind of site, as in a solid solution, would usually lower the conductivity, and greatly if their masses differ widely.", "The conductivity is a mean over directions, for the perfect lattice as it is at 0 K, whether or not that survives to this temperature.", "The force constants were fitted to the forces in 40 randomly displaced supercells, with Born charges found by perturbation theory with PBEsol+U, on the crystal as relaxed in that, with a U of 2.5 eV on Ir.", "The strongest bonds set the cubic forces' share, which says little of a loosely held atom.", "The carriers' medians are weighted by the heat that each mode carries, and that of the free path needn't be the product of the other two. These medians follow whichever modes still carry the heat, so more scattering can raise them.", "The carriers' speed along a direction is only its part that way, and the figures that name no direction are of the mean.", "Branches are counted from the lowest at each wavevector.", "The phonons' mesh has 405 wavevectors, and a listed mode's share of the heat is that of all its equivalent wavevectors together. The modes nearest Γ also stand for the longer waves that the mesh misses, so their shares, and those of the lowest frequencies, depend on the mesh.", "Tunnelling between branches is in the conductivity, and is left out of the shares of the heat and of the medians.", "The heat capacity and the diffusivity too are the vibrations' alone.", "Wavevectors q are in the reciprocal axes of the conventional cell.", "The values leave out spin–orbit coupling.", "The remaining notes are on the crystal's structure and ground state.", "The magnetic orders were compared without spin–orbit coupling, which is strong on Ir, and can change which is lowest.", "r²SCAN can choose the wrong magnetic order, or give one to a crystal that really has none."], "caution": "Some of these results are doubtful; see the notes after them.", "values": {"conductivity_W_per_m_K": 6.9, "conductivity_by_axis_W_per_m_K": {"a": 8.4, "b": 8.4, "c": 3.9}, "isotopically_pure_conductivity_W_per_m_K": 6.9, "conductivity_in_100_nm_grains_W_per_m_K": 4.6, "conductivity_by_axis_within_one_100_nm_grain_W_per_m_K": {"a": 5.7, "b": 5.7, "c": 2.5}, "frequency_below_which_heat_is_carried_in_100_nm_grains_cm-1": {"50%": 74, "90%": 167}, "percent_of_heat_by_the_lowest_three_branches_in_100_nm_grains": 46, "lattice_thermal_diffusivity_mm2_per_s": 3.0, "isochoric_heat_capacity_MJ_per_m3_K": 2.3, "heat_carriers": {"median_free_path_nm": 33, "median_speed_km_per_s": 2.7, "median_lifetime_ps": 13, "percent_of_heat_capacity_that_carries_half_the_heat": 1.6}, "heat_carriers_along_the_best_direction": {"median_speed_km_per_s": 2.2, "median_lifetime_ps": 12, "percent_of_heat_capacity_that_carries_half_the_heat": 0.92}, "heat_carriers_along_the_worst_direction": {"median_speed_km_per_s": 1.9, "median_lifetime_ps": 15, "percent_of_heat_capacity_that_carries_half_the_heat": 0.46}, "frequency_below_which_heat_is_carried_cm-1": {"50%": 67, "90%": 132}, "percent_of_heat_by_frequency_cm-1": {"0 to 50": 22, "50 to 75": 40, "75 to 100": 20, "100 to 125": 6, "125 to 150": 3, "150 to 175": 2, "175 to 200": 1, "200 to 225": 0, "225 to 250": 0, "over 250": 5}, "percent_of_heat_by_branch": {"1": 13, "2": 17, "3": 23, "4": 15, "5": 9, "6": 10, "7 to 54": 13}, "modes_that_carry_the_most_heat": [{"branch": 3, "at": "q = (1/9, 0, 0)", "equivalent_wavevectors": 6, "frequency_cm-1": 52, "speed_km_per_s": 6.0, "lifetime_ps": 39, "percent_of_heat": 10.3}, {"branch": 4, "at": "q = (1/9, 0, 1/5)", "equivalent_wavevectors": 12, "frequency_cm-1": 57, "speed_km_per_s": 5.2, "lifetime_ps": 17, "percent_of_heat": 5.4}, {"branch": 3, "at": "q = (0, 0, 1/5)", "equivalent_wavevectors": 2, "frequency_cm-1": 27, "speed_km_per_s": 4.3, "lifetime_ps": 110, "percent_of_heat": 3.6}, {"branch": 2, "at": "q = (1/9, 0, 1/5)", "equivalent_wavevectors": 12, "frequency_cm-1": 31, "speed_km_per_s": 3.3, "lifetime_ps": 24, "percent_of_heat": 3.1}, {"branch": 1, "at": "q = (1/9, 0, 1/5)", "equivalent_wavevectors": 12, "frequency_cm-1": 28, "speed_km_per_s": 2.9, "lifetime_ps": 31, "percent_of_heat": 3.0}, {"branch": 6, "at": "q = (1/9, 1/9, 0)", "equivalent_wavevectors": 6, "frequency_cm-1": 87, "speed_km_per_s": 5.3, "lifetime_ps": 14, "percent_of_heat": 2.1}, {"branch": 6, "at": "q = (2/9, −1/9, 1/5)", "equivalent_wavevectors": 6, "frequency_cm-1": 94, "speed_km_per_s": 5.4, "lifetime_ps": 14, "percent_of_heat": 1.9}, {"branch": 5, "at": "q = (1/9, 0, 2/5)", "equivalent_wavevectors": 12, "frequency_cm-1": 68, "speed_km_per_s": 4.3, "lifetime_ps": 10, "percent_of_heat": 1.8}], "heat_capacity_weighted_anharmonic_linewidth_percent_of_frequency": 1.3, "cubic_forces_at_classical_thermal_displacements_percent_of_harmonic": 14, "four_phonon_percent_of_heat_carrying_phonons_scattering": 5, "tunnelling_percent_of_conductivity": 3}, "structure": {"cell": {"a": 5.082, "c": 10.805}, "sites": [["Sr", "2b", 0, 0, 0], ["Ge", "2c", "1/3", "2/3", 0.25], ["Ir", "2d", "2/3", "1/3", 0.25], ["O", "12i", 0.0042, 0.3779, 0.1524]], "relaxed_in": "r²SCAN", "starting_structure": "a calculated one from the Alexandria database"}, "ground_state": {"method": "r²SCAN", "program": "dft", "energy_above_hull_meV_per_atom": 4, "magnetic_order": "antiferromagnetic", "kind_of_order_is_decided_in_this_method": false}, "notes_on_the_results": {"notes": ["The forces are those of the antiferromagnetic state that was calculated, at 0 K. Its spins then have less symmetry than the crystal, so the fit averages the force constants over their domains, and misses the harmonic forces by 1.1%. Heat that the spins carry is left out, and so is their scattering of phonons. That scattering would lower the lattice's part, above all where the spins are disordered. In our test at 300 K, MnF₂, MnO and MnTe, and NiO and Fe₂O₃ with a U, came out at 0.7 to 1.4 times their measured conductivities, but Cr₂O₃ at 3.4 times.", "The conductivity would be 5% higher without four-phonon scattering, and unchanged in the relaxation-time approximation.", "Our own correction for the longest sound waves, which phono3py's mesh samples poorly, gives 12% of the conductivity.", "The grains' walls are taken to scatter every phonon. The conductivity in grains includes 0.22 W/(m K) of tunnelling, which was calculated again with the walls' scattering added to the modes' widths. The values by axis within one grain include tunnelling.", "Tunnelling isn't calculated again for the mean values without four-phonon scattering and with one isotope of each element, but is held at 0.22 W/(m K).", "By the fitted force constants, the lowest optical mode at Γ is 59 cm⁻¹, moving the atoms mostly perpendicular to c, with 54% of its kinetic energy on Ir, 26% on O and 20% on Ge; and the lowest mode of the waves that double the cell, at A, is 39 cm⁻¹, moving the atoms mostly perpendicular to c, with 46% of its kinetic energy on Ir, 22% on O, 17% on Ge and 14% on Sr. Under 40 cm⁻¹ the fit can be off by tens of cm⁻¹, and can hide a weak instability. A mode can be low because its atoms are heavy, so these shares needn't show which atom is held most loosely.", "A separate calculation of its harmonic spectrum, by frozen waves, found no imaginary mode at its own wavevectors.", "The remaining notes are on the crystal's structure and ground state.", "The magnetic order is undecided, since the states that were compared may fill their orbitals differently.", "Without a U, the gap in r²SCAN of a compound with moments on an open d shell can be several times too narrow."]}, "run_times": {"this_property": ["Drawing of randomly displaced supercells: 3 s on 4 vCPUs (AMD EPYC).", "r²SCAN single point, 44 runs (spin-polarised): from 41 s (144 atoms, 4 k-points) to 3.0 min (180 atoms, 9 k-points) on 16 vCPUs, summing to 55 min.", "PBEsol+U single point, 6 runs (36 atoms, 24 k-points, spin-polarised): 30 to 58 s each on 4 vCPUs (AMD EPYC), summing to 4.4 min.", "PBEsol+U single point, 2 runs (36 atoms, spin-polarised): 26 s (90 k-points) and 28 s (96 k-points) on 16 vCPUs (AMD EPYC).", "PBEsol+U search for the lowest filling of the orbitals (36 atoms, 6 k-points, spin-polarised, light settings): 13 s on 4 vCPUs (AMD EPYC).", "PBEsol+U relaxation (36 atoms, 54 k-points, spin-polarised, 6 steps): 35 s on 16 vCPUs (AMD EPYC).", "PBEsol+U single point with band energies, 3 runs (36 atoms, 90 k-points, spin-polarised): from 30 s (bands at 19 k-points) to 82 s (bands at 100 k-points) on 16 vCPUs (AMD EPYC), summing to 2.5 min.", "PBEsol+U DFPT permittivity and Born charges with their ground state (36 atoms, 90 k-points, further k-points of its own for the field's response, spin-polarised): 5.1 min on 16 vCPUs (AMD EPYC).", "phono3py and FourPhonon, phonon Boltzmann transport with three-phonon scattering and randomly sampled four-phonon processes, after a fit of force constants to given forces (18 atoms, 405 three-phonon q-points): 4.0 min on 16 vCPUs (AMD EPYC).", "Together these used 19 vCPU-hours."]}}